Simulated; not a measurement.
{"formula": "C10H10Br6N2O2U", "space_group": "P-1", "property": "effective masses", "method": {"name": "r²SCAN+rVV10 without spin–orbit coupling or phonons, as the bare bands' conductivity masses, averaged over each edge's carriers at 300 K", "program": "The DFT code and BoltzTraP2 26.3.1"}, "notes": ["A carrier's mass is the harmonic mean over directions.", "The distance to the next band is the least at one k-point, among the states within 0.1 eV of the edge.", "A density-of-states mass gives the effective density of states at 300 K, and can lie under the conductivity mass where a band isn't parabolic.", "Values are capped at 50 mₑ. A heavier mass is only rough, and the interpolation's noise can make it far too light.", "In reality an actinide's 5f bands are much changed by spin–orbit coupling and by correlation, which are left out, so the figures for any edge that is made of them are only a rough guide.", "Coordinates of k are in the reciprocal axes of the conventional cell.", "The remaining notes are on the crystal's structure and ground state.", "In a crystal of molecules, the gap in r²SCAN+rVV10 was typically 35 to 45% narrower than by G₀W₀ in our tests.", "With spin–orbit coupling a gap in r²SCAN+rVV10 is usually too narrow, so it needn't be nearer the real one than the gap without."], "caution": "Some of these results are doubtful; see the notes after them.", "values": {"electron_mass_mₑ": "over 50", "electron_masses_by_direction_mₑ": {"at 18° from [110]": "over 50", "at 15° from [1−10]": "over 50", "at 9° from the normal to the ab plane": "over 50"}, "electron_density_of_states_mass_mₑ": 27, "effective_density_of_conduction_states_at_300_K_per_cm3": 3.6e+21, "conduction_bottom_at": "zone-boundary point k = (0.5, −0.5, 0)", "distance_to_the_next_conduction_band_eV": 0.13, "hole_mass_mₑ": 11, "hole_masses_by_direction_mₑ": {"at 17° from [111]": 7.4, "at 19° from b": 13, "at 17° from [11−1]": 19}, "hole_density_of_states_mass_mₑ": 10, "effective_density_of_valence_states_at_300_K_per_cm3": 8.4e+20, "valence_top_at": "zone-boundary point k = (0.5, 0, −0.5)", "distance_to_the_next_valence_band_eV": 0.01}, "structure": {"cell": {"a": 7.086, "b": 7.99, "c": 9.318, "alpha": 90.46, "beta": 105.55, "gamma": 107.79}, "sites": [["N", "2i", 0.454, 0.2464, 0.7884], ["H", "2i", 0.124, 0.2476, 0.4581], ["H", "2i", 0.2516, 0.0413, 0.6333], ["H", "2i", 0.341, 0.5443, 0.0603], ["H", "2i", 0.4528, 0.3199, 0.2195], ["H", "2i", 0.498, 0.8409, 0.1429], ["U", "1a", 0, 0, 0], ["C", "2i", 0.2388, 0.2979, 0.5646], ["C", "2i", 0.3075, 0.1832, 0.6584], ["C", "2i", 0.3257, 0.478, 0.6092], ["C", "2i", 0.4599, 0.5805, 0.1664], ["C", "2i", 0.4771, 0.5405, 0.7451], ["O", "2i", 0.1855, 0.2038, 0.9889], ["Br", "2i", 0.2195, 0.816, 0.8809], ["Br", "2i", 0.2372, 0.9864, 0.2917], ["Br", "2i", 0.2479, 0.6411, 0.4821]], "relaxed_in": "r²SCAN+rVV10", "starting_structure": "a measured one from the Crystallography Open Database"}, "ground_state": {"method": "r²SCAN+rVV10", "program": "dft", "energy_above_hull_meV_per_atom": 193, "magnetic_order": "none"}, "notes_on_the_results": {"notes": ["The conduction band comes within 0.02 eV of its bottom at the zone-boundary point k = (0.5, 0, −0.5) too.", "Electrons, whose edge lies at the zone-boundary point k = (0.5, −0.5, 0): 2000 mₑ at 18° from [110], 5600 at 15° from [1−10] and 13000 at 9° from the normal to the ab plane, with a harmonic mean of 3900. Their band comes within 0.02 eV of that edge at the zone-boundary point k = (0.5, 0, −0.5), where the gap counts as direct. Their density-of-states mass, with all bands and valleys, is 27.3 mₑ. At the edge's own wavevector, the next band lies 0.15 eV higher. Among the states within 0.1 eV of the edge, that vertical distance falls to about 0.13 eV.", "HSE06 puts the conduction bottom at zone-boundary point k = (0, 0, 0.5), so the electrons' masses may differ from these."], "on_the_method": {"known_error": "We have no test on crystals of molecules or on bands as narrow as its electrons' and holes', whose masses depend strongly on the functional, and whose real carriers often hop as small polarons."}}, "run_times": {"this_property": ["r²SCAN+rVV10 single point with band energies, 4 runs (31 atoms, 24 k-points): from 31 s (bands at 62 k-points) to 62 s (bands at 320 k-points) on 16 vCPUs (Intel Xeon), summing to 3.0 min.", "BoltzTraP2, band interpolation and Boltzmann transport (31 atoms, 11 bands, 315 irreducible k-points): 5 s on 4 vCPUs (AMD EPYC).", "Together these used 49 vCPU-minutes."]}}